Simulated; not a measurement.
{"formula": "BaZnWF7", "space_group": "P2_1/c", "property": "magnetic ground state among collinear orders", "method": {"name": "r²SCAN+U (U = 3 eV on W)", "program": "dft", "known_error": "On oxides and halides with a U in our tests, it told rightly whether a magnet has a net moment or is an antiferromagnet in 158 of 184, missed measured ordered moments by 0.3 μB on average, and gave an order to 10 of 11 that really have none. Its competing phases and elements may have used any of our builds. Put on one zero, their energies agreed within 0.13 meV per atom in nine of ten, but about one magnetic run in fifty ended in another state."}, "notes": ["The moments are spins alone, and a site's is that within a sphere whose radius is about 0.4 of its atom's shortest bond. That holds only a third to three quarters of a 4d or 5d ion's spin.", "A label such as F1 counts that element's sites, in the structure's order.", "The values with spin–orbit coupling rest on a further run, with no atom moved and the spins started along c. All the others leave it out.", "The gap in r²SCAN+U may be too narrow, but a U on Mo or W can also open a gap in a crystal that is really a metal.", "The magnetic orders were compared without spin–orbit coupling, which is strong on W, and can change which is lowest."], "caution": "Some of these results are doubtful; see the notes after them.", "structure": {"cell": {"a": 5.656, "b": 10.124, "c": 9.765, "beta": 92.5}, "sites": [["Ba", "4e", 0.2389, 0.1759, 0.0048], ["Zn", "4e", 0.1858, 0.6061, 0.8078], ["W", "4e", 0.3044, 0.6105, 0.1825], ["F", "4e", 0.0058, 0.7123, 0.2451], ["F", "4e", 0.0984, 0.5406, 0.6282], ["F", "4e", 0.1356, 0.0635, 0.6209], ["F", "4e", 0.2375, 0.7008, 0.9909], ["F", "4e", 0.3705, 0.0466, 0.38], ["F", "4e", 0.3991, 0.538, 0.3724], ["F", "4e", 0.4752, 0.7162, 0.7463]], "relaxed_in": "r²SCAN+U (U = 3 eV on W)", "starting_structure": "a calculated one from the Alexandria database"}, "values": {"magnetic_order": "antiferromagnetic", "kind_of_order_is_decided_in_this_method": false, "net_moment_μB_per_formula_unit": 0.0, "site_moments_μB": {"W": [1.47, -1.47], "F1": [0.03, -0.03], "F3": [0.03, -0.03], "F5": [0.03, -0.03], "F6": [0.04, -0.04]}, "with_spin_orbit": {"sizes_of_spin_moments_μB": {"W": 1.45}}, "without_it_on_the_same_k_points": {"sizes_of_spin_moments_μB": {"W": 1.47}}, "list_of_orders": [{"order": "the ground state's order (spins opposed in all of the W–W pairs at 4.83 Å, all at 5.34 Å, all at 5.64 Å and none at 5.66 Å)", "energy_meV_per_magnetic_atom": -0.6}, {"order": "spins opposed in all of the W–W pairs at 4.83 Å, none at 5.34 Å, all at 5.64 Å and half at 5.66 Å", "energy_meV_per_magnetic_atom": -0.6}, {"order": "spins opposed in all of the W–W pairs at 4.83 Å, none at 5.34 Å, half at 5.64 Å and 3/4 at 5.66 Å", "energy_meV_per_magnetic_atom": -0.5}, {"order": "spins opposed in all of the W–W pairs at 4.83 Å, none at 5.34 Å, none at 5.64 Å and all at 5.66 Å", "energy_meV_per_magnetic_atom": -0.5}, {"order": "parallel spins", "energy_meV_per_magnetic_atom": 0}]}, "ground_state": {"method": "r²SCAN+U", "program": "dft", "energy_above_hull_meV_per_atom": 40}, "notes_on_the_results": {"notes": ["By their coarse meshes of k-points, the list's energies can be several meV off.", "The lowest orders that were compared lie within 1 meV per magnetic atom of each other, so in this method the crystal would order only below about 10 K, if at all, unless other pairs of spins couple more strongly.", "The lowest calculated mixture of competing phases rests on the fitted energy of W, with which that metal's compounds are usually off by 0.1 eV for each of its atoms, and seldom by over 0.3. Alloys and other metal-rich compounds of W are left out in r²SCAN+U, and one of them might lower the mixture.", "The magnetic order is undecided, since the lowest states are too close to rank with confidence. One of them has a net moment of 1.5 μB per formula unit, and the values are for another. Spins are opposed in all of the W–W pairs at 4.83 Å and in all at 5.34 Å. The spins form alternating (010) layers, 2.2 to 2.8 Å apart.", "This is the lowest state found from 14 collinear starts. The list's distances and energies, per W, are from rougher runs with fewer k-points, on the structure relaxed from parallel spins. With the full k-points, and relaxed only where that promised a gain, this state lies 0.6 meV per W below parallel spins. Relaxing this order promised next to no gain, so its structure is the one to which the parallel start relaxed. The gap depends on the order: in r²SCAN+U and on the same k-points, another state, with a net moment of 1.5 μB per formula unit, has a gap that is 0.14 eV narrower. In the rougher runs, an opposed order at −0.6 meV per W has a gap in r²SCAN+U that is 0.24 eV wider than parallel spins'. The list leaves out further states, from −0.5 up.", "The ground state's band edges weren't searched for again with spin–orbit coupling, so its gap with that may be too wide."]}}